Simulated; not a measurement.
{"formula": "ZrTeSe", "space_group": "P3m1", "property": "electric field gradients and quadrupole couplings", "method": {"name": "r²SCAN+rVV10", "program": "dft", "known_error": "In our tests on 74 crystals, 83 quadrupole couplings of various elements lay typically 10% from the measured ones, and within 25% four times in five, though small ones can be far off."}, "notes": ["The gradients are for atoms at rest. Vzz is the tensor's principal value of largest size. A coupling is the size of eQVzz/h, for the isotope's tabulated quadrupole moment Q (Stone, IAEA, INDC(NDS)-0833, 2021).", "Spin–orbit coupling is left out, which can move the gradients at and beside Te. In our tests it moved some heavy elements' by next to nothing, and Bi's in Bi₂Se₃ by over half."], "caution": "Some of these results are doubtful; see the notes after them.", "structure": {"cell": {"a": 3.892, "c": 6.49}, "sites": [["Zr", "1a", 0, 0, 0], ["Te", "1b", "1/3", "2/3", 0.2857], ["Se", "1c", "2/3", "1/3", 0.7734]], "relaxed_in": "r²SCAN+rVV10", "starting_structure": "a calculated one, made by putting other elements into a structure from the Materials Project or the Crystallography Open Database and relaxing it with the learned potential PET-OMat"}, "values": {"sites": {"Zr": {"Vzz_1e21_V_per_m2": -2.45, "asymmetry": 0.0, "Vzz_axis": "along c", "isotope": "91Zr", "quadrupole_coupling_size_MHz": 10.4, "highest_NQR_line_MHz": 3.12}, "Te": {"Vzz_1e21_V_per_m2": -7.23, "asymmetry": 0.0}, "Se": {"Vzz_1e21_V_per_m2": 2.25, "asymmetry": 0.0}}}, "ground_state": {"method": "r²SCAN+rVV10", "program": "dft", "energy_above_hull_meV_per_atom": 3, "magnetic_order": "none"}, "notes_on_the_results": {"notes": ["At Te and Se, a coarser mesh of k-points may change the gradient by up to a quarter, or by 0.04 × 10²¹ V/m² where it is small.", "The remaining notes are on the crystal's structure and ground state.", "The ground state's bands, in r²SCAN+rVV10, touch or overlap only slightly, and that functional can close a real gap.", "Spin–orbit coupling takes the ground state's density of states at the Fermi level from 0.06 to 0.12 per eV per atom."]}, "run_times": {"this_property": ["r²SCAN+rVV10 single point with electric field gradients, 2 runs (3 atoms): 13 s (5,616 k-points) and 21 s (14,297 k-points) on 16 vCPUs (AMD EPYC)."]}}